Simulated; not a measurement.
{"formula": "Ag4(SO4)Te", "space_group": "P2_13", "property": "orbital make-up of the electronic states", "method": {"name": "r²SCAN, with Löwdin's projections of the states", "program": "our DFT code", "known_error": "In our tests on 61 crystals, our DFT code and VASP agreed within 0.05 eV on a centre and 1 point on a share nine times in ten, but another choice of orbitals often changes a share by 10 to 60% of itself, and typically moves a centre by 0.1 eV, or by 0.3 for an early metal's d and 0.7 for a metal's p."}, "notes": ["Our DFT code projects the states on free atoms' orbitals, made orthogonal by Löwdin's method, and our own script averages over energy, so counts and shares are approximate.", "A shell's centre is the mean energy of the middle 80% of its filled states, over all its element's atoms, and its marks are the means around their 10% and 90% points. Its count includes its share of the bonds, so a formally empty shell has one too.", "What a shell has below the lowest energy that is counted, as in the 2s bands of N, O and F, is left out, so its count can be short.", "Energies are from the valence-band top, and states are counted down to −12 eV, or −17 for Te 5s. A shell may have gaps between its marks, so its centre is a mean and needn't be a level. Weight in a distant band can pull a mark far out, and the centre too.", "The shares of the highest filled and the lowest empty state are means over any states that are degenerate with them. Those within 0.3 eV can differ, since a flatter band nearby can outweigh that state.", "These states are calculated without spin–orbit coupling, which would split Te 5p.", "The remaining notes are on the crystal's structure and ground state.", "A crystal with this formula and space group has been made, but this one began from another, predicted structure, and needn't have the same arrangement of atoms.", "r²SCAN puts Cu's and Ag's filled d levels too high, so such a compound's gap is typically 0.8 to 1.5 eV too narrow, and can close."], "caution": "Some of these results are doubtful; see the notes after them.", "structure": {"cell": {"a": 8.741}, "sites": [["Ag", "4a", 0.2593, 0.2593, 0.2593], ["Ag", "12b", 0.0418, 0.6524, 0.2756], ["Te", "4a", 0.5709, 0.5709, 0.5709], ["S", "4a", 0.8763, 0.8763, 0.8763], ["O", "4a", 0.9731, 0.9731, 0.9731], ["O", "12b", 0.0299, 0.2627, 0.7106]], "relaxed_in": "r²SCAN", "starting_structure": "a calculated one from the Open Quantum Materials Database"}, "values": {"filled_shells": {"Ag 4d": {"electrons_per_atom": 9.9, "centre_eV": -2.85, "lower_mark_eV": -4.3, "upper_mark_eV": -1.4}, "Te 5s": {"electrons_per_atom": 1.8, "centre_eV": -10.88, "lower_mark_eV": -11.1, "upper_mark_eV": -6.9}, "Te 5p": {"electrons_per_atom": 4.6, "centre_eV": -2.17, "lower_mark_eV": -4.8, "upper_mark_eV": -0.2}, "S 3p": {"electrons_per_atom": 1.2, "centre_eV": -7.13, "lower_mark_eV": -7.5, "upper_mark_eV": -4.0}, "O 2p": {"electrons_per_atom": 4.9, "centre_eV": -3.93, "lower_mark_eV": -7.7, "upper_mark_eV": -1.0}}, "shares_within_0.3_eV_of_the_valence_band_top_percent": {"Te 5p": 40, "Ag 4d": 38, "O 2p": 12, "the rest": 9}, "shares_within_0.3_eV_of_the_conduction_band_bottom_percent": {"Te 5p": 22, "Ag 4d": 14, "Te 5s": 13, "O 2p": 3, "the rest": 49}, "shares_of_the_highest_filled_state_percent": {"Ag 4d": 39, "Te 5p": 35, "O 2p": 13, "the rest": 12}, "shares_of_the_lowest_empty_state_percent": {"Te 5p": 20, "Ag 4d": 14, "Te 5s": 14, "O 2p": 1, "the rest": 50}}, "ground_state": {"method": "r²SCAN", "program": "our DFT code", "energy_above_hull_meV_per_atom": 0, "magnetic_order": "none"}, "notes_on_the_results": {"notes": ["The rest of the states lies in shells that aren't named, such as most elements' outer s, or in no orbital, as between the atoms. At the conduction-band bottom it is so large that the named shells are a poor description. Most metals' empty p shells aren't projected on, so their neighbours' counts and shares take in part of that weight."]}, "run_times": {"this_property": ["Our DFT code, r²SCAN single point with density of states (40 atoms, 3×3×3 k-mesh, 7×7×7 k-mesh for the density of states): 93 s on 16 vCPUs (AMD EPYC)."]}}